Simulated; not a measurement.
{"formula": "Hg2CoBr6", "space_group": "C2/c", "property": "altermagnetism and spin splitting", "method": {"name": "r²SCAN+U+rVV10 (U = 2.3 eV on Co)", "program": "dft", "known_error": "Its classing of a given order agreed with a second analysis for all 137 antiferromagnets in our tests, so it is as sure as the calculated order and structure."}, "notes": ["These values belong to the calculated collinear order, which may well not be the real one, and another order would have others.", "In the calculated order, spins are opposed in all of the Co–Co pairs at 5.67 Å and in none at 6.43 Å. The real crystal's pattern can be another.", "The values leave out spin–orbit coupling.", "The remaining notes are on the crystal's structure and ground state.", "In our tests on five chlorides and bromides, the gap in r²SCAN with a U was up to 1.5 eV too narrow.", "r²SCAN+U+rVV10 can choose the wrong magnetic order, or give one to a crystal that really has none."], "caution": "The crystal's structure or ground state is in some doubt; see the notes after the results.", "structure": {"cell": {"a": 14.581, "b": 13.683, "c": 6.434, "beta": 120.54}, "sites": [["Hg", "8f", 0.2094, 0.0944, 0.4289], ["Co", "4e", 0, 0.3295, 0.25], ["Br", "8f", 0.1228, 0.4178, 0.6178], ["Br", "8f", 0.1166, 0.2542, 0.1336], ["Br", "8f", 0.1227, 0.0846, 0.6858]], "relaxed_in": "r²SCAN+U+rVV10 (U = 2.3 eV on Co)", "starting_structure": "a calculated one from the Alexandria database"}, "values": {"is_altermagnet": false, "largest_spin_moment_within_a_sphere_μB": 2.6}, "ground_state": {"method": "r²SCAN+U+rVV10", "program": "dft", "energy_above_hull_meV_per_atom": 51, "magnetic_order": "antiferromagnetic", "kind_of_order_is_decided_in_this_method": false}, "notes_on_the_results": {"notes": ["It isn't an altermagnet, since an inversion takes one spin's atoms to the other's, which makes the two spins' bands the same at every k-point. None of the orders that were searched is one.", "The remaining notes are on the crystal's structure and ground state.", "The crystal's relaxation moved far from the starting structure.", "The magnetic order is undecided, since the lowest states are too close to rank with confidence."]}}